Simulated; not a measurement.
{"formula": "Mg2CdPuO6", "space_group": "R3", "property": "relaxed structure and formation energy", "method": {"name": "r²SCAN+U (U = 1 eV on Pu)", "program": "dft", "known_error": "On 18 oxides and halides of Np and Pu in our tests, each left out of the fit of its elements' energies, it missed measured formation enthalpies by 0.04 eV per atom on average, but, partly against estimated enthalpies, it put some halides 0.05 to 0.27 too low."}, "notes": ["A learned potential took the relaxation's first steps, and DFT finished it. No distortion of lower symmetry was looked for, except any that an order of spins or orbitals brings, so the crystal may be unstable against one.", "The values with spin–orbit coupling rest on a further run, with no atom moved and the spins started along c. All the others leave it out.", "The hull is built from a list of measured and predicted phases of these elements, in the same method. Most of those were relaxed by a learned potential and then loosely by DFT, which in a few left the potential's cell as it was.", "The energies of the metals with a U, and of O₂, F₂ and Cl₂, each have a shift that is fitted to measured formation enthalpies.", "The density takes Pu's mass number as 244.", "A label such as Mg1 counts that element's sites, in the structure's order.", "The formation energy is relative to hcp Mg, hcp Cd, Pu's fitted energy and O₂'s fitted energy.", "Our list of phases has no other structure of this formula, so none was compared.", "The moments on plutonium are the spins alone, without the orbital moment, which opposes the spin and is usually as large or larger. The real moments on plutonium, and their order, may be quite different, or they may vanish.", "Plutonium has no stable isotope, so this crystal is radioactive.", "The formation energy isn't corrected for spin–orbit coupling.", "In our tests on NpO₂ and PuO₂, the gap in r²SCAN+U was 0.9 to 1.4 eV too narrow (against the measured gaps in McCleskey et al., J. Appl. Phys. 113, 013515, 2013).", "r²SCAN+U can choose the wrong magnetic order, or give one to a crystal that really has none."], "caution": "Some of these results are doubtful; see the notes after them.", "values": {"formation_energy_eV_per_atom": -2.48, "energy_above_hull_meV_per_atom": 88, "band_gap_eV": 1.31, "gap_is_direct": false, "least_direct_gap_eV": 1.32, "density_g_per_cm3": 6.82, "volume_Å3_per_atom": 12.2, "magnetic_order": "ferromagnetic", "kind_of_order_is_decided_in_this_method": true, "net_moment_μB_per_formula_unit": 2.0, "band_gap_with_spin_orbit_eV": 1.76, "dimensions_of_bonding": 3, "is_polar": true, "nearest_neighbours_Å": {"Mg–O": 2.04, "Pu–O": 2.07, "Cd–O": 2.22}, "neighbours": {"Mg1": "6 O (3 at 2.05 and 3 at 2.18 Å) [MgO₆ octahedron, angles 82 to 99°]", "Mg2": "6 O (3 at 2.04 and 3 at 2.27 Å) [MgO₆ octahedron, uneven bonds, angles 73 to 103°]", "Cd": "6 O (3 at 2.22 and 3 at 2.39 Å) [CdO₆ octahedron, angles 76 to 106°]", "Pu": "6 O (3 at 2.07 and 3 at 2.09 Å) [PuO₆ octahedron, angles 82 to 100°]", "O1": "2 Mg at 2.04 and 2.18 Å, 1 Pu at 2.09 Å and 1 Cd at 2.39 Å", "O2": "2 Mg at 2.05 and 2.27 Å, 1 Pu at 2.07 Å and 1 Cd at 2.22 Å"}, "shortest_distances_of_other_pairs_Å": {"Mg–Pu": 3.0, "Mg–Cd": 3.03, "Cd–Pu": 3.81, "Mg–Mg": 3.83}, "lowest_mixture_of_other_formulas": [{"formula": "MgO", "space_group": "Fm-3m", "share_of_atoms": 0.4, "formation_energy_eV_per_atom": -3.047, "structure_is_from": "the Materials Project"}, {"formula": "PuO2", "space_group": "Fm-3m", "share_of_atoms": 0.3, "formation_energy_eV_per_atom": -3.613, "structure_is_from": "the Materials Project"}, {"formula": "CdO", "space_group": "Fm-3m", "share_of_atoms": 0.2, "formation_energy_eV_per_atom": -1.331, "structure_is_from": "the Materials Project"}, {"formula": "O2", "share_of_atoms": 0.1}], "energy_above_that_mixture_meV_per_atom": 88}, "structure": {"cell": {"a": 5.388, "c": 14.556}, "sites": [["Mg", "3a", 0, 0, 0], ["Mg", "3a", 0, 0, 0.4867], ["Cd", "3a", 0, 0, 0.2079], ["Pu", "3a", 0, 0, 0.6929], ["O", "9b", 0.0162, 0.3502, 0.7598], ["O", "9b", 0.0284, 0.634, 0.2666]], "relaxed_in": "r²SCAN+U (U = 1 eV on Pu)", "before_relaxation": {"source": "a calculated one from the Alexandria database", "space_group": "R3", "cell": {"a": 5.446, "c": 14.721}, "sites": [["Mg", "3a", 0, 0, 0], ["Mg", "3a", 0, 0, 0.4871], ["Cd", "3a", 0, 0, 0.2077], ["Pu", "3a", 0, 0, 0.693], ["O", "9b", 0.0146, 0.3469, 0.7596], ["O", "9b", 0.0293, 0.6357, 0.2677]]}}, "notes_on_the_results": {"notes": ["Through its 6 O, Mg1 shares a face with 1 Cd, edges with 3 Pu, and corners with 6 Mg (Mg–O–Mg 130 to 140°) and 3 Cd. Through its 6 O, Mg2 shares a face with 1 Pu, edges with 3 Cd, and corners with 6 Mg (Mg–O–Mg 130 to 140°) and 3 Pu. Through its 6 O, Cd shares a face with 1 Mg, edges with 3 Mg, and corners with 3 Mg and 6 Pu. Through its 6 O, Pu shares a face with 1 Mg, edges with 3 Mg, and corners with 3 Mg and 6 Cd.", "Occupations of the f shells' natural orbitals, out of 1 for each spin, with U = 1 eV on Pu: Pu, majority 0.99 × 2, 0.50 × 2, 0.34, 0.18 × 2 and minority 0.26, 0.25 × 2, 0.13 × 2, 0.09, 0.01. These 5f orbitals are found without spin–orbit coupling, which would mix them, so the real states are combinations of them.", "The electrons with a U may settle in several states, and this is the lowest that a search found in this cell.", "The band gap is indirect, from a point near k = (0.39, 0.19, 0.61) to the zone-boundary point k = (0, 0.5, 1). Both edges of the gap belong to the majority spin. The least direct gap within one spin lies at a point near k = (0.39, 0.19, 0.61). Here k is in the reciprocal axes of the conventional cell.", "In a run with spin–orbit coupling, the spin density nearly cancels within each atom and over the cell, but it doesn't vanish. The magnetic orders were compared without the coupling, which can change which is lowest.", "A run with spin–orbit coupling can settle in several states, so it was started both afresh and from the saved density of a run without the coupling. A further start, from very small moments on Pu, ended 1 meV per Pu atom below the lower of those, which had a gap of 1.01 eV. So that further start gives the values with the coupling. The two states lie too close to rank. In the state that is given, Pu's spin density nearly cancels within the atom, so its moment may exist only without the coupling. These starts can't rule out a still lower state. Each run that read the density was on the DFT code, and its time includes a repeat of the run that saved it."]}, "run_times": {"relaxation_and_ground_state": ["The learned potential PET-OMat, first guess at the structure, which DFT may not use (10 atoms): 7 s on 4 vCPUs (Intel Xeon).", "r²SCAN+U single point, 11 runs: from 9 s (10 atoms, 98 k-points, light settings) to 62 s (10 atoms, 7×7×7 k-mesh, spin-polarised) on 4 vCPUs (Intel Xeon), summing to 5.5 min.", "r²SCAN+U single point, 7 runs (spin-polarised): from 19 s (10 atoms, 98 k-points) to 2.0 min (40 atoms, 98 k-points) on 16 vCPUs (Intel Xeon), summing to 4.5 min.", "r²SCAN+U search for the lowest filling of the orbitals, 2 runs (10 atoms, 25 k-points, spin-polarised, light settings): 9 to 79 s each on 4 vCPUs (Intel Xeon).", "r²SCAN+U relaxation (10 atoms, 98 k-points, spin-polarised, 7 steps): 46 s on 16 vCPUs (Intel Xeon).", "r²SCAN+U single point with band energies, 2 runs (10 atoms, 392 k-points, spin-polarised): 25 s (bands at 76 k-points) and 39 s (bands at 92 k-points) on 16 vCPUs (Intel Xeon).", "r²SCAN+U single point with band energies (10 atoms, 4×4×4 k-mesh, bands at 16 k-points, spin-polarised): 33 s on 4 vCPUs (Intel Xeon).", "r²SCAN+U+SOC single point with band energies, 2 runs (10 atoms, 4×4×4 k-mesh): 53 s (bands at 16 k-points) and 4.9 min (with a search for the band edges over many further k-points) on 16 vCPUs (Intel Xeon).", "r²SCAN+U+SOC single point with band energies, 3 runs (10 atoms, 4×4×4 k-mesh): from 1.7 min (bands at 16 k-points) to 16 min (with a search for the band edges over many further k-points) on 4 vCPUs (Intel Xeon), summing to 21 min.", "Together these used 5.1 vCPU-hours."]}}